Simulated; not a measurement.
{"formula": "Sc2IrSi", "space_group": "P2_1/m", "property": "electric field gradients and quadrupole couplings", "method": {"name": "r²SCAN", "program": "dft", "known_error": "These runs use's own PAW data, which differ from the ground state's."}, "notes": ["The gradients are for atoms at rest. Vzz is the tensor's principal value of largest size. A coupling is the size of eQVzz/h, for the isotope's tabulated quadrupole moment Q (Stone, IAEA, INDC(NDS)-0833, 2021). A site's number counts its element's sites in the structure's order.", "Spin–orbit coupling is left out, which can move the gradients at and beside Ir. In our tests it moved some heavy elements' by next to nothing, and Bi's in Bi₂Se₃ by over half."], "caution": "Some of these results are doubtful; see the notes after them.", "structure": {"cell": {"a": 5.517, "b": 4.339, "c": 6.552, "beta": 114.25}, "sites": [["Sc", "2e", 0.1476, 0.25, 0.3991], ["Sc", "2e", 0.2449, 0.25, 0.913], ["Ir", "2e", 0.6284, 0.25, 0.329], ["Si", "2e", 0.6566, 0.25, 0.758]], "relaxed_in": "r²SCAN", "starting_structure": "a calculated one from the Alexandria database"}, "values": {"sites": {"Sc1": {"Vzz_1e21_V_per_m2": 3.53, "asymmetry": 0.53, "isotope": "45Sc", "quadrupole_coupling_size_MHz": 18.8, "highest_NQR_line_MHz": 3.91}, "Sc2": {"Vzz_1e21_V_per_m2": -1.96, "asymmetry": 0.1, "isotope": "45Sc", "quadrupole_coupling_size_MHz": 10.4, "highest_NQR_line_MHz": 2.23}, "Ir": {"Vzz_1e21_V_per_m2": -20.0, "asymmetry": 0.68, "Vzz_axis": "along b", "isotope": "191Ir", "quadrupole_coupling_size_MHz": 395, "highest_NQR_line_MHz": 212}, "Si": {"Vzz_1e21_V_per_m2": 3.33, "asymmetry": 0.13}}}, "ground_state": {"method": "r²SCAN", "program": "dft", "energy_above_hull_meV_per_atom": 102, "magnetic_order": "none"}, "notes_on_the_results": {"notes": ["By Löwdin's projections in the DFT code, Ir's d orbitals hold 8.10 electrons, and dxy + dx²−y² − (dxz + dyz)/2 − dz² is +0.03, with z along the axis of Vzz. These counts move charge from anions to cations, so they compare only between sites with like neighbours, and to about 0.03 electron. A positive imbalance makes Vzz more positive, but uneven p orbitals, which aren't counted, often outweigh it.", "The gradient at Ir is less sure than the known error says.", "At Sc1, Sc2 and Si, a coarser mesh of k-points may change the gradient by up to a quarter, or by 0.04 × 10²¹ V/m² where it is small."]}, "run_times": {"this_property": ["r²SCAN single point with electric field gradients (8 atoms, 2,816 k-points): 35 s on 16 vCPUs (Intel Xeon).", "r²SCAN single point with electric field gradients on a coarser k-mesh as a check (8 atoms, 1,400 k-points): 67 s on 4 vCPUs (Intel Xeon).", "r²SCAN single point (8 atoms, 648 k-points): 22 s on 16 vCPUs (Intel Xeon).", "Together these used 20 vCPU-minutes."]}}